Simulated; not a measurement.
{"formula": "TlCuPaS3", "space_group": "Cmcm", "property": "electric field gradients and quadrupole couplings", "method": {"name": "r²SCAN", "program": "dft", "known_error": "In our tests on 74 crystals, none a known magnet or with a U, 83 quadrupole couplings lay typically 10% from the measured ones, but small ones can be far off, and in four salts with nearly degenerate d orbitals Fe's Mössbauer splittings were mostly 1.6 to 3 times too large."}, "notes": ["The gradients are for atoms at rest. Vzz is the tensor's principal value of largest size. A coupling is the size of eQVzz/h, for the isotope's tabulated quadrupole moment Q (Stone, IAEA, INDC(NDS)-0833, 2021). A site's number counts its element's sites in the structure's order.", "Spin–orbit coupling is left out, which can move the gradients at and beside Tl and Pa. In our tests it moved some heavy elements' by next to nothing, and Bi's in Bi₂Se₃ by over half.", "We haven't compared a gradient at Tl with measurement, so the known error doesn't cover it.", "The gradients are those of the magnetic state, whose order, uneven filling of the orbitals or slight distortion can give a site a gradient or an asymmetry that the structure's symmetry forbids. Where it makes a site's atoms differ, the largest is given. An NQR line leaves out the hyperfine field of that order, which would split it.", "The remaining notes are on the crystal's structure and ground state.", "Few compounds of Pa have been made, so a missing competing phase is likelier than usual.", "A partly filled 5f shell has several states in r²SCAN, and a calculation can end in one that is up to 0.1 eV per atom above the lowest, with another gap and another ranking of the magnetic orders.", "r²SCAN puts the filled 5f levels of protactinium too high and the empty ones too low, so the real gap may be much wider than r²SCAN's.", "The ground state's two gaps alone don't show whether spin–orbit coupling has inverted the bands.", "With spin–orbit coupling a gap in r²SCAN is usually too narrow, unless the bands are inverted, so it needn't be nearer the real one than the gap without.", "r²SCAN can choose the wrong magnetic order, or give one to a crystal that really has none."], "caution": "Some of these results are doubtful; see the notes after them.", "structure": {"cell": {"a": 4.023, "b": 14.009, "c": 10.452}, "sites": [["Tl", "4c", 0, 0.2552, 0.25], ["Cu", "4c", 0, 0.5351, 0.25], ["Pa", "4a", 0, 0, 0], ["S", "4c", 0, 0.9406, 0.25], ["S", "8f", 0, 0.3755, 0.5645]], "relaxed_in": "r²SCAN", "starting_structure": "a calculated one from the Open Quantum Materials Database"}, "values": {"sites": {"Tl": {"Vzz_1e21_V_per_m2": 3.46, "asymmetry": 0.82}, "Cu": {"Vzz_1e21_V_per_m2": -0.84, "asymmetry": 0.52, "Vzz_axis": "along c", "isotope": "63Cu", "quadrupole_coupling_size_MHz": 4.49, "highest_NQR_line_MHz": 2.34}, "Pa": {"Vzz_1e21_V_per_m2": null}, "S1": {"Vzz_1e21_V_per_m2": 4.96, "asymmetry": 0.9, "isotope": "33S", "quadrupole_coupling_size_MHz": 8.33, "highest_NQR_line_MHz": 4.69}, "S2": {"Vzz_1e21_V_per_m2": 4.78, "asymmetry": 0.27, "isotope": "33S", "quadrupole_coupling_size_MHz": 8.01, "highest_NQR_line_MHz": 4.05}}}, "ground_state": {"method": "r²SCAN", "program": "dft", "energy_above_hull_meV_per_atom": 0, "magnetic_order": "antiferromagnetic"}, "notes_on_the_results": {"notes": ["In 10²¹ V/m², Vzz comes out as +13.2 (asymmetry 0.71) at Pa. That isn't given as a value, since the f shell may be partly filled, and this calculation can't be relied on for which of its orbitals are filled.", "By Löwdin's projections, Cu's d orbitals hold 9.74 electrons, and dxy + dx²−y² − (dxz + dyz)/2 − dz² is +0.05, with z along the axis of Vzz. These counts move charge from anions to cations, so they compare only between sites with like neighbours, and to about 0.03 electron. A positive imbalance makes Vzz more positive, but uneven p orbitals, which aren't counted, often outweigh it.", "Where the asymmetry is near 1, Vzz's sign and axis say little.", "The remaining notes are on the crystal's structure and ground state.", "The ground state's moments on protactinium are the spins alone, without the orbital moments that spin–orbit coupling brings. The real moments on protactinium, and their order, may be quite different, or they may vanish."]}, "run_times": {"this_property": ["r²SCAN single point with electric field gradients (24 atoms, 72 k-points, spin-polarised): 91 s on 16 vCPUs (AMD EPYC).", "r²SCAN single point (24 atoms, 72 k-points, spin-polarised): 86 s on 16 vCPUs (AMD EPYC).", "Together these used 47 vCPU-minutes."]}}